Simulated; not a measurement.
{"formula": "La8Ge5Te", "space_group": "I-4", "property": "relaxed structure and formation energy", "method": {"name": "r²SCAN", "program": "dft", "known_error": "On alloys and other crystals with few anions or none in our tests, it missed measured formation enthalpies by 0.05 eV per atom and volumes by 1.5% on average. Its competing phases and elements may have used any of our builds. Put on one zero, their energies agreed within 0.13 meV per atom in nine of ten, but about one magnetic run in fifty ended in another state."}, "notes": ["A learned potential took the relaxation's first steps, and DFT finished it. No distortion of lower symmetry was looked for, except any that an order of spins or orbitals brings, so the crystal may be unstable against one.", "The values with spin–orbit coupling rest on a further run, with no atom moved and the spins started along c. All the others leave it out.", "The hull is built from a list of measured and predicted phases of these elements, in the same method. Most of those were relaxed by a learned potential and then loosely by DFT, which in a few left the potential's cell as it was.", "The states at the Fermi level are averaged over about 0.1 eV.", "A label such as La1 counts that element's sites, in the structure's order.", "The formation energy is relative to double hcp La, diamond Ge and trigonal Te.", "Our list of phases has no other structure of this formula, so none was compared."], "caution": "Some of these results are doubtful; see the notes after them.", "structure": {"cell": {"a": 9.462, "c": 9.384}, "sites": [["La", "8g", 0.0659, 0.312, 0.9363], ["La", "8g", 0.0716, 0.1706, 0.3125], ["Ge", "2a", 0, 0, 0], ["Ge", "8g", 0.1293, 0.2492, 0.6243], ["Te", "2c", 0, 0.5, 0.25]], "relaxed_in": "r²SCAN", "before_relaxation": {"source": "a calculated one from the Alexandria database", "space_group": "I-4", "cell": {"a": 9.435, "c": 9.374}, "sites": [["La", "8g", 0.0673, 0.3135, 0.9375], ["La", "8g", 0.0724, 0.1711, 0.3104], ["Ge", "2a", 0, 0, 0], ["Ge", "8g", 0.1284, 0.249, 0.6238], ["Te", "2c", 0, 0.5, 0.25]]}}, "values": {"formation_energy_eV_per_atom": -1.067, "energy_above_hull_meV_per_atom": 20, "cohesive_energy_eV_per_atom": 4.86, "band_gap_eV": 0.0, "states_at_fermi_level_per_eV_per_atom": 0.78, "unenhanced_sommerfeld_coefficient_mJ_per_K2_per_mol_of_atoms": 1.84, "density_g_per_cm3": 6.33, "volume_Å3_per_atom": 30.01, "magnetic_order": "ferromagnetic", "kind_of_order_is_decided_in_this_method": false, "net_moment_μB_per_formula_unit": 1.52, "formation_energy_with_spin_orbit_eV_per_atom": -1.068, "band_gap_with_spin_orbit_eV": 0.0, "dimensions_of_bonding": 3, "is_polar": false, "nearest_neighbours_Å": {"La–Ge": 3.05, "La–Te": 3.24}, "neighbours": {"La1": "5 Ge at 3.05 to 3.52 Å, 1 Te at 3.50 Å and 4 La at 3.62 to 3.95 Å", "La2": "5 Ge at 3.07 to 3.42 Å, 1 Te at 3.24 Å and 4 La at 3.50 to 3.95 Å", "Ge1": "8 La (4 at 3.08 and 4 at 3.42 Å)", "Ge2": "8 La at 3.05 to 3.52 Å", "Te": "8 La (4 at 3.24 and 4 at 3.50 Å)"}, "lowest_mixture_of_other_formulas": [{"formula": "La4Ge3", "space_group": "I-43d", "share_of_atoms": 0.667, "formation_energy_eV_per_atom": -0.974, "structure_is_by_analogy": true}, {"formula": "La3GeTe2", "space_group": "Fddd", "share_of_atoms": 0.214, "formation_energy_eV_per_atom": -1.659, "structure_is_from": "Alexandria"}, {"formula": "La7Ge3", "space_group": "P6_3mc", "share_of_atoms": 0.119, "formation_energy_eV_per_atom": -0.696, "structure_is_from": "Alexandria"}], "energy_above_that_mixture_meV_per_atom": 20}, "notes_on_the_results": {"notes": ["The relaxed crystal is itself among the listed phases, one from Alexandria.", "The magnetic order is undecided, since the lowest states are too close to rank with confidence. DFT often gives a metal weak moments that the real one lacks, so this one's may not be real.", "Its states at the Fermi level have no value with spin–orbit coupling, since the ground state and the further runs with it and without it don't all have the same net moment, which may or may not be the coupling's doing."]}, "run_times": {"relaxation_and_ground_state": ["The learned potential PET-MAD, first guess at the structure, which DFT may not use (14 atoms): 11 s on 4 vCPUs (Intel Xeon).", "r²SCAN single point, 2 runs (14 atoms): 29 s (108 k-points, light settings) and 45 s (3×3×3 k-mesh, spin-polarised) on 4 vCPUs (AMD EPYC).", "r²SCAN single point, 9 runs (14 atoms): from 15 s to 2.7 min (both of those: 108 k-points, spin-polarised, light settings) on 16 vCPUs (AMD EPYC), summing to 10 min.", "r²SCAN relaxation (14 atoms, 96 k-points, spin-polarised, 5 steps): 51 s on 16 vCPUs (AMD EPYC).", "r²SCAN single point with band energies (14 atoms, 6×6×6 k-mesh, bands at 89 k-points, spin-polarised): 2.2 min on 16 vCPUs (AMD EPYC).", "r²SCAN single point with density of states, 2 runs (14 atoms, 45 k-points, 360-point k-mesh for the density of states, spin-polarised): 43 to 50 s each on 16 vCPUs (AMD EPYC).", "r²SCAN+SOC single point with density of states (14 atoms, 45 k-points, 360-point k-mesh for the density of states): 2.6 min on 16 vCPUs (AMD EPYC).", "Together these used 4.7 vCPU-hours."]}}